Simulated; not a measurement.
{"formula": "HfMn2B2", "space_group": "I4/mmm", "property": "magnetocrystalline anisotropy and orbital moments", "method": {"name": "r²SCAN with spin–orbit coupling, in the projected form, by second variation, summed by tetrahedra", "program": "dft", "known_error": "On 20 ferromagnetic metals in our tests, given their measured structures and orders, it had the measured easy direction for 16 and the anisotropy constant within a factor of two for 10, but another order can reverse its sign. r²SCAN has no unique form for spins that can tilt. On 60 random magnets with small cells, in the DFT code but with smearing, older PAW data and coarser k-meshes, the spin–orbit part in its multicollinear form, which we trust less, differed from the projected form's by a median of 21%, and had the other sign for 6. In the projected form, second variation came within 10% of self-consistent runs for 56 of the 58 of those that had both."}, "notes": ["In the calculated order, spins are opposed in all of the Mn–Mn pairs at 2.44 Å and in none at 3.45 Å. The real crystal's pattern can be another.", "With so heavy an element, second variation can be a third off a self-consistent result.", "The anisotropy is for 0 K, and includes the dipolar energy. We haven't tested the orbital moments against measurements.", "The remaining notes are on the crystal's structure and ground state.", "r²SCAN can give a metal moments that are too large, or that the real one lacks, and can choose the wrong order."], "structure": {"cell": {"a": 3.452, "c": 9.153}, "sites": [["Hf", "2a", 0, 0, 0], ["Mn", "4d", 0, 0.5, 0.25], ["B", "4e", 0, 0, 0.4013]], "relaxed_in": "r²SCAN", "starting_structure": "a calculated one from the Open Quantum Materials Database"}, "values": {"anisotropy_constant_MJ_per_m3": 1.51, "anisotropy_energy_meV_per_magnetic_atom": 0.26, "easy_axis": "c", "direction_is_clear_of_the_k_point_error": true, "orbital_moments_μB": {"spins along c": {"Mn": 0.005}, "spins along a": {"Mn": 0.015}}}, "ground_state": {"method": "r²SCAN", "program": "dft", "energy_above_hull_meV_per_atom": 103, "magnetic_order": "antiferromagnetic"}, "notes_on_the_results": {"notes": ["Spin–orbit coupling is added to the collinear state by second variation. In r²SCAN the spin moments within atomic spheres are Mn ±2.34 μB.", "The easy axis is c. Spins at right angles to it, along a, cost 0.257 meV per magnetic atom more, so K = 1.51 MJ/m³, to within about 0.10 from the k-points and how they are summed.", "In meV per magnetic atom, the energy along a less that along c is made of +0.180 from spin–orbit coupling in second variation with smearing, +0.033 from removing the smearing and +0.044 from the dipolar fields between the atoms (without a sample's shape). Half the change in each element's spin–orbit energy is Hf +0.099, Mn +0.070, B +0.000. That splits what two elements cause together equally between them, and would add up to the first part if second order were exact.", "Orbital moments are means over a site's atoms, projected on orthogonalised (Löwdin) atomic orbitals, in second variation, and positive where parallel to the atom's spin.", "The dipolar part is summed over the spin density of the run without spin–orbit coupling. It leaves out each atom's field on itself, taking an atom to be all the points that lie nearest to it. With touching spheres as the atoms, it would be +0.045 meV per magnetic atom, in place of +0.044.", "In its projected form, r²SCAN sees the spin density only along the direction that is being tested, so a tilt of the spins away from that direction has no exchange field.", "The finest k-mesh has 23,328 points. The directions' energies are summed on it by tetrahedra, which have no smearing but converge more slowly with the k-mesh. The density, the spin and orbital moments and the elements' shares have a Gaussian smearing of 0.1 eV. The PAW data and the cutoff, of 528 eV, are the defaults of the DFT code."]}, "run_times": {"this_property": ["r²SCAN single point (5 atoms, 864 k-points, spin-polarised): 16 s on 4 vCPUs (Intel Xeon).", "NumPy and SciPy, dipolar sum over the spin density: 3 s on 4 vCPUs (Intel Xeon).", "r²SCAN single point with force-theorem magnetic anisotropy, continued from the converged state, 2 runs (5 atoms, 864 k-points, spin-polarised): 2.0 min (6,912-point k-mesh for the non-self-consistent bands) and 4.8 min (23,328-point k-mesh for the non-self-consistent bands) on 4 vCPUs (Intel Xeon).", "Together these used 29 vCPU-minutes."]}}